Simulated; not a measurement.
{"formula": "Y3PtAg2", "space_group": "P-3m1", "property": "orbital make-up of the electronic states", "method": {"name": "r²SCAN, with Löwdin's projections of the states", "program": "our DFT code", "known_error": "In our tests on 61 crystals, our DFT code and VASP agreed within 0.05 eV on a centre and 1 point on a share nine times in ten, but another choice of orbitals often changes a share by 10 to 60% of itself, and typically moves a centre by 0.1 eV, or by 0.3 for an early metal's d and 0.7 for a metal's p."}, "notes": ["Our DFT code projects the states on free atoms' orbitals, made orthogonal by Löwdin's method, and our own script averages over energy, so counts and shares are approximate.", "A shell's centre is the mean energy of the middle 80% of its filled states, over all its element's atoms, and its marks are the means around their 10% and 90% points. Its count includes its share of the bonds, so a formally empty shell has one too.", "Energies are from the Fermi level, and states are counted down to −12 eV, or −17 for Y 4d. A shell may have gaps between its marks, so its centre is a mean and needn't be a level. Weight in a distant band can pull a mark far out, and the centre too.", "Densities of states are of both spins, and are converged to about 5%, except beside narrow peaks and in dips. Those at the Fermi level are averaged over about 0.1 eV, so beside a steep edge they take in its tail.", "The rest of the states lies in shells that aren't named, such as most elements' outer s, or in no orbital, as between the atoms. Most metals' empty p shells aren't projected on, so their neighbours' counts and shares take in part of that weight.", "The d shell of Y is wide enough to take in part of the neighbours' states, so its weight in the filled states and at the Fermi level can be too high.", "These states are calculated without spin–orbit coupling, which would split Pt 5d."], "values": {"filled_shells": {"Y 4d": {"electrons_per_atom": 2.1, "centre_eV": -2.23, "lower_mark_eV": -5.2, "upper_mark_eV": -0.3}, "Pt 5d": {"electrons_per_atom": 9.0, "centre_eV": -3.42, "lower_mark_eV": -4.0, "upper_mark_eV": -2.7}, "Ag 4d": {"electrons_per_atom": 9.7, "centre_eV": -5.34, "lower_mark_eV": -5.7, "upper_mark_eV": -4.7}}, "states_at_the_fermi_level_per_eV_per_atom": 0.49, "mean_states_per_eV_per_atom_in_ranges_from_the_fermi_level": {"−1.5 to 0 eV": 0.51, "−0.3 to 0 eV": 0.61, "0 to 0.3 eV": 0.53, "0 to 1.5 eV": 0.8}, "shares_at_the_fermi_level_percent": {"Y 4d": 61, "Pt 5d": 4, "Ag 4d": 4, "the rest": 31}, "states_at_the_fermi_level_per_eV_per_atom_of_its_element": {"Y 4d": 0.6, "Pt 5d": 0.13, "Ag 4d": 0.052}}, "structure": {"cell": {"a": 5.036, "c": 6.212}, "sites": [["Y", "1a", 0, 0, 0], ["Y", "2d", "1/3", "2/3", 0.3506], ["Pt", "1b", 0, 0, 0.5], ["Ag", "2d", "1/3", "2/3", 0.8571]], "relaxed_in": "r²SCAN", "starting_structure": "a calculated one from the Alexandria database"}, "ground_state": {"method": "r²SCAN", "program": "our DFT code", "energy_above_hull_meV_per_atom": 14, "magnetic_order": "none"}, "notes_on_the_results": {"notes": ["Within 1.5 eV of the Fermi level the density of states, per eV and atom and averaged over about 0.1 eV, is highest (1.34) at +1.10 eV. It stays above half of that from +0.48 to +1.33 eV. Within 1.5 eV of the Fermi level it is lowest (0.20) at the lower end of that range."]}, "run_times": {"this_property": ["Our DFT code, r²SCAN single point with density of states (6 atoms, 384 k-points, 2,475-point k-mesh for the density of states): 11 s on 16 vCPUs (AMD EPYC)."]}}